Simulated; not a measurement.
{"formula": "CrSe2", "space_group": "P6_3/mmc", "property": "phonon spectrum", "method": {"name": "harmonic phonons by finite displacements in r²SCAN+rVV10", "program": "The DFT code for the forces and phonopy 4.13 for the interpolation, with our own scripts for the force constants and sums", "known_error": "In our tests of r²SCAN on magnetic insulators, mostly with a U, the highest optical frequency at Γ, without any longitudinal shift, was typically 1% from the measured one and at worst 35% (17 crystals), and the entropy, which lacks the spins' part, up to 22% too low (4)."}, "notes": ["The force constants are from frozen waves at 8 distinct wavevectors, on a superlattice that is at least 6 Å across.", "In its magnetic state the force constants repeat in a cell 2 times the primitive one, in which modes are counted.", "The modes are counted in a larger cell than the crystal's primitive one, and each wave holds several of the crystal's own. So Γ, the zone's boundary and a wave that doubles the cell are here the larger cell's, and no frequency counts as the crystal's value at one of those.", "The sums over the modes are given whether or not the crystal survives to each temperature, and leave out anharmonicity, thermal expansion and the spins' part.", "An instability between the calculated wavevectors could be missed, as could a weak one to a uniform strain.", "The Debye temperature is that of a Debye spectrum with the same mean frequency, and can lie far from the usual one, which rests on the sound waves.", "Wavevectors q are in the reciprocal axes of the conventional cell.", "The remaining notes are on the crystal's structure and ground state.", "Without a U, the gap in r²SCAN+rVV10 of a compound with moments on an open d shell can be several times too narrow.", "r²SCAN+rVV10 can choose the wrong magnetic order, or give one to a crystal that really has none."], "caution": "Some of these results are doubtful; see the notes after them.", "values": {"has_imaginary_modes": false, "highest_frequency_cm-1": 337, "dispersion_in_the_larger_cell_cm-1": {"(ζ, 0, 0)": {"ζ = 0": [0, 0, 0, 22, 24, 45, 110, 113, 120, 126, 134, 135, 136, 137, 142, 148, 150, 153, 175, 179, 180, 183, 195, 203, 273, 273, 282, 282, 287, 287, 287, 288, 319, 319, 336, 337], "ζ = 1/4*": [74, 75, 76, 80, 108, 110, 111, 118, 121, 124, 136, 139, 141, 141, 160, 161, 163, 165, 170, 175, 175, 178, 188, 191, 277, 277, 280, 281, 287, 287, 293, 294, 308, 308, 314, 315], "ζ = 1/2": [107, 107, 111, 111, 123, 123, 131, 131, 141, 141, 146, 146, 146, 146, 149, 149, 172, 172, 177, 177, 181, 181, 184, 184, 278, 278, 279, 279, 284, 284, 285, 285, 302, 302, 303, 303]}, "(ζ, ζ, 0)": {"ζ = 0": [0, 0, 0, 22, 24, 45, 110, 113, 120, 126, 134, 135, 136, 137, 142, 148, 150, 153, 175, 179, 180, 183, 195, 203, 273, 273, 282, 282, 287, 287, 287, 288, 319, 319, 336, 337], "ζ = 1/3*": [83, 85, 86, 88, 110, 114, 125, 126, 135, 136, 139, 141, 144, 146, 163, 166, 167, 169, 170, 170, 172, 174, 188, 188, 271, 272, 278, 279, 279, 279, 291, 292, 306, 306, 307, 309], "ζ = 1/2": [107, 107, 111, 111, 123, 123, 131, 131, 141, 141, 146, 146, 146, 146, 149, 149, 172, 172, 177, 177, 181, 181, 184, 184, 278, 278, 279, 279, 284, 284, 285, 285, 302, 302, 303, 303]}, "(0, 0, ζ)": {"ζ = 0": [0, 0, 0, 22, 24, 45, 110, 113, 120, 126, 134, 135, 136, 137, 142, 148, 150, 153, 175, 179, 180, 183, 195, 203, 273, 273, 282, 282, 287, 287, 287, 288, 319, 319, 336, 337], "ζ = 1/4*": [8, 9, 17, 20, 22, 42, 110, 113, 121, 125, 134, 135, 136, 136, 143, 147, 150, 152, 175, 179, 181, 183, 196, 202, 273, 273, 282, 282, 287, 287, 287, 287, 319, 319, 336, 337], "ζ = 1/2": [15, 15, 17, 17, 31, 31, 111, 111, 123, 123, 135, 135, 136, 136, 145, 145, 151, 151, 177, 177, 182, 182, 199, 199, 273, 273, 282, 282, 287, 287, 287, 287, 319, 319, 336, 336]}}, "density_of_states": {"bin_width_cm-1": 20, "percent_of_modes": [0, 1, 2, 3, 5, 10, 10, 13, 14, 8, 0, 0, 0, 7, 15, 9, 2]}, "mean_frequency_cm-1": 188, "mean_frequency_by_element_cm-1": {"Cr": 250, "Se": 157}, "debye_temperature_of_the_mean_frequency_K": 361, "widest_gap_cm-1": 68, "branch_groups": [{"branches": 24, "range_cm-1": [0, 203], "kinetic_energy_percent": {"Se": 88, "Cr": 12}}, {"branches": 12, "range_cm-1": [271, 337], "kinetic_energy_percent": {"Cr": 77, "Se": 23}}], "zero_point_energy_meV_per_atom": 35.0, "vibrational_free_energy_meV_per_atom": {"50 K": 35, "100 K": 31, "200 K": 15, "298 K": -13, "600 K": -139, "1000 K": -365}, "vibrational_entropy_J_per_K_mol_atoms": {"50 K": 2.7, "100 K": 9.7, "200 K": 22.2, "298 K": 31.0, "600 K": 47.8, "1000 K": 60.3}, "isochoric_heat_capacity_J_per_K_mol_atoms": {"50 K": 6.0, "100 K": 14.3, "200 K": 21.1, "298 K": 23.1, "600 K": 24.4, "1000 K": 24.8}, "isochoric_specific_heat_at_298_K_J_per_g_K": 0.329, "mean_on_site_force_constant_N_per_m": {"Cr": 212, "Se": 133}, "rms_displacement_along_one_axis_at_298_K_Å": {"Cr": 0.084, "Se": 0.089}, "rms_displacement_along_one_axis_at_0_K_Å": {"Cr": 0.041, "Se": 0.041}, "rms_displacement_by_axis_at_298_K_Å": {"Cr": {"c": 0.089, "perpendicular to c": 0.081}, "Se": {"c": 0.088, "perpendicular to c": 0.089}}}, "structure": {"cell": {"a": 3.3, "c": 12.868}, "sites": [["Cr", "2c", "1/3", "2/3", 0.25], ["Se", "4f", "1/3", "2/3", 0.628]], "relaxed_in": "r²SCAN+rVV10", "starting_structure": "a guess, made by putting other elements into another crystal's structure, and relaxing or resizing it with learned potentials"}, "ground_state": {"method": "r²SCAN+rVV10", "program": "dft", "energy_above_hull_meV_per_atom": 150, "magnetic_order": "antiferromagnetic", "kind_of_order_is_decided_in_this_method": false}, "notes_on_the_results": {"notes": ["No Born charges could be had, so the LO–TO splitting is left out near Γ, and the top of each band of modes may be too low. So may the highest frequency, and any gap between the bands may be too wide or not be real.", "At Γ the optical modes are at 22, 24, 45, 110, 113, 120, 126, 134, 135, 136, 137, 142, 148, 150, 153, 175, 179, 180, 183, 195, 203, 273, 273, 282, 282, 287, 287, 287, 288, 319, 319, 336 and 337 cm⁻¹.", "On the zone's boundary, where a wave doubles the cell, the lowest mode at each point is 15 cm⁻¹ at q = (0, 0, 1/2), 65 cm⁻¹ at q = (1/4, 0, 0), 65 cm⁻¹ at q = (1/4, 0, 1/2), 107 cm⁻¹ at q = (1/2, 0, 0), 109 cm⁻¹ at q = (1/2, 0, 1/2), 109 cm⁻¹ at q = (1/4, 1/4, 0) and 113 cm⁻¹ at q = (1/4, 1/4, 1/2). The softest has 75% of its kinetic energy on Se and 25% on Cr, and moves the atoms mostly perpendicular to c.", "The displacements are rough, since they rest on long waves that slide layers, chains or molecules past one another.", "The forces are those of its calculated antiferromagnetic order at 0 K.", "The dispersion's lines are in the reciprocal axes of the conventional cell, and run from Γ up to the wave that doubles the cell in which modes are counted, so each point also has the modes that are folded onto it. A point with * is interpolated, which is least sure for the lowest branches, and can make a real mode imaginary. On a superlattice under 10 Å across, a low mode with * can be off by half or more, as one was in our test of HfVGe. The moments make some equivalent directions unlike. Each line is only one of those, and its indices don't say which. Without the LO–TO splitting, its longitudinal modes may be too low at ζ = 0, and any interpolated point is less sure.", "The remaining notes are on the crystal's structure and ground state.", "Another structure of this formula, one from the Materials Project in space group P-3m1, lies 107 meV per atom below the crystal.", "The magnetic order is undecided, since the states that were compared may fill their orbitals differently.", "In its magnetic order, a distortion strains the crystal by up to 0.8% and shifts atoms by up to 0.05 Å, which is averaged out in the structure that is given."]}, "run_times": {"this_property": ["r²SCAN+rVV10 single point, 47 runs (spin-polarised): from 34 s (24 atoms, 120 k-points) to 2.7 min (48 atoms, 60 k-points) on 16 vCPUs (AMD EPYC), summing to 92 min.", "PBEsol+U single point, 8 runs (24 atoms, spin-polarised): from 11 s (12 k-points, light settings) to 32 s (24 k-points) on 4 vCPUs (AMD EPYC), summing to 2.8 min.", "PBEsol+U single point (24 atoms, 96 k-points, spin-polarised): 20 s on 16 vCPUs (AMD EPYC).", "PBEsol+U search for the lowest filling of the orbitals, 2 runs (24 atoms, 8 k-points, spin-polarised, light settings): 22 s each on 4 vCPUs (AMD EPYC).", "PBEsol+U relaxation, 2 runs (24 atoms, 80 k-points, spin-polarised): 23 s (2 steps) and 59 s (9 steps) on 16 vCPUs (AMD EPYC).", "PBEsol+U single point with band energies, 4 runs (24 atoms, 80 k-points, spin-polarised): from 28 s (bands at 15 k-points) to 52 s (bands at 63 k-points) on 16 vCPUs (AMD EPYC), summing to 2.5 min.", "phonopy, phonon spectrum and thermal properties from given force constants (12 atoms): 1 s on 4 vCPUs (Intel Xeon).", "phonopy, phonon density of states from given force constants (12 atoms): 1 s on 4 vCPUs (Intel Xeon).", "phonopy, phonon dispersion from given force constants (12 atoms): 1 s on 4 vCPUs (Intel Xeon).", "Together these used 26 vCPU-hours."]}}